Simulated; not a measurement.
{"formula": "Cr6CN2", "space_group": "P-31m", "property": "magnetocrystalline anisotropy and orbital moments", "method": {"name": "r²SCAN with spin–orbit coupling, in the projected form, by second variation, summed by tetrahedra, without the spins' canting", "program": "dft", "known_error": "On 20 ferromagnetic metals in our tests, given their measured structures and orders, it had the measured easy direction for 16 and the anisotropy constant within a factor of two for 10, but another order can reverse its sign. r²SCAN has no unique form for spins that can tilt. On 60 random magnets with small cells, in the DFT code but with smearing, older PAW data and coarser k-meshes, the spin–orbit part in its multicollinear form, which we trust less, differed from the projected form's by a median of 21%, and had the other sign for 6."}, "notes": ["The anisotropy is for 0 K, and includes the dipolar energy. We haven't tested the orbital moments against measurements.", "The remaining notes are on the crystal's structure and ground state.", "r²SCAN can give a metal moments that are too large, or that the real one lacks, and can choose the wrong order.", "r²SCAN puts the magnetic metals Cr, Fe and Co too low in energy beside many of their compounds, so this crystal's energy above the hull may be too high."], "caution": "The crystal's structure or ground state is in some doubt; see the notes after the results.", "structure": {"cell": {"a": 4.874, "c": 4.533}, "sites": [["Cr", "6k", 0.338, 0, 0.2461], ["C", "1a", 0, 0, 0], ["N", "2d", "1/3", "2/3", 0.5]], "relaxed_in": "r²SCAN", "starting_structure": "a calculated one, made by putting other elements into a structure from the Materials Project or the Crystallography Open Database and relaxing it with the learned potential PET-OMat"}, "values": {"anisotropy_constant_MJ_per_m3": 0.09, "anisotropy_energy_meV_per_magnetic_atom": 0.0087, "easy_axis": "[0.18 0 1]", "hard_axis": "[1 0 −0.21]", "direction_is_clear_of_the_k_point_error": true, "orbital_moments_μB": {"spins along [0.18 0 1]": {"Cr": -0.008}, "spins along [120]": {"Cr": -0.011}}}, "ground_state": {"method": "r²SCAN", "program": "dft", "energy_above_hull_meV_per_atom": 93, "magnetic_order": "antiferromagnetic"}, "notes_on_the_results": {"notes": ["In the calculated order, spins are opposed in 2/3 of the Cr–Cr pairs at 2.73 Å and in 2/3 at 2.77 Å. The real crystal's pattern can be another.", "Spin–orbit coupling is added to the collinear state by second variation. In r²SCAN the spin moments within atomic spheres are Cr ±1.94 and ±1.70; C ±0.16; N ±0.08 μB.", "The easiest direction is [0.18 0 1]. Spins along [120] cost 0.0087 meV per magnetic atom more, and along [1 0 −0.21], the hardest, 0.0297. The barrier between the first two is K = 0.090 MJ/m³, to within about 0.005 from the k-points and how they are summed. The order has less symmetry than the crystal, and this is for the domain whose spins are reversed by the shortest step along [110] and kept by that along a.", "In meV per magnetic atom, the energy along [120] less that along [0.18 0 1] is made of +0.0268 from spin–orbit coupling in second variation with smearing, −0.0002 from removing the smearing and −0.0178 from the dipolar fields between the atoms (without a sample's shape). Half the change in each element's spin–orbit energy is Cr +0.0259, C +0.0004, N +0.0006. That splits what two elements cause together equally between them, and would add up to the first part if second order were exact.", "Orbital moments are means over a site's atoms, projected on orthogonalised (Löwdin) atomic orbitals, in second variation, and positive where parallel to the atom's spin.", "The dipolar part is summed over the spin density of the run without spin–orbit coupling. It leaves out each atom's field on itself, taking an atom to be all the points that lie nearest to it. With touching spheres as the atoms, it would be −0.0171 meV per magnetic atom, in place of −0.0178.", "In its projected form, r²SCAN sees the spin density only along the direction that is being tested, so a tilt of the spins away from that direction has no exchange field. Symmetry lets the spins cant when they lie along some of these directions. The projected form leaves out the energy of that canting, which can exceed the whole anisotropy, and reverse its sign.", "The finest k-mesh has 1,728 points. The directions' energies are summed on it by tetrahedra, which have no smearing but converge more slowly with the k-mesh. The density, the spin and orbital moments and the elements' shares have a Gaussian smearing of 0.1 eV. The PAW data and the cutoff, of 561 eV, are the defaults of the DFT code.", "The remaining notes are on the crystal's structure and ground state.", "A non-collinear magnetic order, of which none was calculated, is likely to be lower.", "In its magnetic order, a distortion strains the crystal by up to 1.0% and shifts atoms by up to 0.10 Å, which is averaged out in the structure that is given."]}, "run_times": {"this_property": ["r²SCAN single point (18 atoms, 216 k-points, spin-polarised): 33 s on 8 vCPUs (Intel Xeon).", "NumPy and SciPy, dipolar sum over the spin density: 6 s on 8 vCPUs (Intel Xeon).", "r²SCAN single point with force-theorem magnetic anisotropy, continued from the converged state (18 atoms, 216 k-points, 1,728-point k-mesh for the non-self-consistent bands, spin-polarised): 9.7 min on 8 vCPUs (Intel Xeon).", "Together these used 83 vCPU-minutes."]}}